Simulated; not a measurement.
{"formula": "CaPdPtIn", "space_group": "F-43m", "property": "plasma frequency and Fermi velocity", "method": {"name": "r²SCAN", "program": "The DFT code and BoltzTraP2 26.3.1", "known_error": "In our tests on 28 metals, its plasma frequencies missed the measured ones by 13% in the median and were mostly too high, most of all in the magnets Fe and FeSn, at 1.7 and 2.6 times the measured."}, "notes": ["BoltzTraP2 interpolated the bands from 104 irreducible k-points. The sums over the Fermi surface are at 300 K, without spin–orbit coupling. The plasma frequency is Drude's, unscreened. All electrons are taken to have one mean free path λ, which isn't calculated. Correlations that make electrons heavier are left out."], "values": {"plasma_frequency_eV": 6.35, "rms_fermi_velocity_1e5_m_per_s": 8.21, "resistivity_times_mean_free_path_1e-16_ohm_m2": 10.3}, "structure": {"cell": {"a": 6.715}, "sites": [["Ca", "4a", 0, 0, 0], ["Pd", "4c", 0.25, 0.25, 0.25], ["Pt", "4d", 0.75, 0.75, 0.75], ["In", "4b", 0.5, 0.5, 0.5]], "relaxed_in": "r²SCAN", "starting_structure": "a calculated one from the Alexandria database"}, "ground_state": {"method": "r²SCAN", "program": "dft", "energy_above_hull_meV_per_atom": 116, "magnetic_order": "none"}, "notes_on_the_results": {"notes": ["On their own k-mesh, these sums have 0.43 states per eV and atom at the Fermi level."]}, "run_times": {"this_property": ["r²SCAN single point with band energies, 3 runs (4 atoms, 9×9×9 k-mesh): from 13 s (bands at 45 k-points) to 37 s (bands at 320 k-points) on 4 vCPUs (Intel Xeon), summing to 66 s.", "BoltzTraP2, band interpolation and Boltzmann transport, 2 runs (4 atoms, 3 bands): 8 s (45 irreducible k-points) and 8 s (104 irreducible k-points) on 4 vCPUs (AMD EPYC).", "Together these used 5.5 vCPU-minutes."]}}